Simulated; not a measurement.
{"formula": "K3B6O10Cl", "space_group": "R3m", "property": "phonon spectrum", "method": {"name": "harmonic phonons by finite displacements in r²SCAN", "program": "The DFT code for the forces and phonopy 4.13 for the interpolation, with our own scripts for the force constants and sums", "known_error": "In our tests of r²SCAN on insulators without moments, the highest optical frequency at Γ, without any longitudinal shift, was typically 1.3% from the measured one (91 crystals) and the entropy at 298 K 1.2% (62), with nine in ten within about 6 and 4%, but one soft polar mode was 30% too low."}, "notes": ["The force constants are from frozen waves at 4 distinct wavevectors, on a superlattice that is at least 13 Å across.", "The LO–TO splitting is from Born charges and ε∞ found by perturbation theory with r²SCAN.", "The optical frequencies at Γ are without the shift of the longitudinal modes.", "The sums over the modes are given whether or not the crystal survives to each temperature, and leave out anharmonicity and thermal expansion.", "An instability between the calculated wavevectors could be missed, as could a weak one to a uniform strain.", "The Debye temperature is that of a Debye spectrum with the same mean frequency, and can lie far from the usual one, which rests on the sound waves.", "The dispersion's lines are in the reciprocal axes of the conventional cell, and run from Γ up to the wave that doubles the primitive cell. A point with * is interpolated, which is least sure for the lowest branches, and can make a real mode imaginary. At ζ = 0 the longitudinal modes have their shift for that direction.", "Wavevectors q are in the reciprocal axes of the conventional cell. After ≡ comes the shortest equivalent one.", "The remaining notes are on the crystal's structure and ground state.", "The gap in r²SCAN is typically 20 to 30% too narrow, by our tests."], "values": {"has_imaginary_modes": false, "highest_frequency_cm-1": 1468, "optical_frequencies_at_gamma_cm-1": [65, 81, 81, 98, 100, 105, 105, 116, 116, 132, 132, 156, 160, 174, 174, 245, 245, 310, 315, 349, 349, 394, 394, 426, 486, 494, 494, 558, 572, 599, 599, 633, 685, 685, 718, 734, 734, 806, 806, 830, 830, 868, 868, 960, 976, 998, 998, 1008, 1162, 1183, 1183, 1329, 1329, 1333, 1339, 1434, 1434], "highest_longitudinal_frequency_at_gamma_cm-1": 1439, "frequencies_at_zone_boundary_cm-1": {"q = (1/2, 0, 1/2)": [56, 59, 66, 70, 93, 93, 99, 102, 108, 115, 136, 142, 144, 152, 166, 172, 173, 180, 220, 226, 300, 318, 349, 349, 388, 426, 427, 441, 488, 522, 556, 581, 583, 595, 624, 678, 681, 722, 735, 735, 792, 805, 832, 844, 865, 942, 969, 977, 988, 998, 1061, 1141, 1180, 1203, 1334, 1335, 1336, 1398, 1433, 1437], "q = (0, 1/2, 1) ≡ (1/2, 1/2, 0)": [66, 70, 74, 90, 99, 104, 107, 108, 115, 115, 138, 144, 148, 154, 165, 168, 179, 191, 231, 257, 275, 321, 329, 366, 384, 392, 447, 456, 479, 505, 560, 567, 577, 612, 636, 643, 686, 729, 736, 736, 781, 797, 835, 837, 900, 954, 957, 976, 994, 1000, 1066, 1147, 1173, 1194, 1322, 1331, 1339, 1420, 1435, 1441], "q = (0, 0, 3/2) ≡ (0, 1, 1/2)": [68, 68, 68, 86, 86, 92, 103, 103, 129, 132, 140, 140, 156, 167, 167, 196, 196, 197, 216, 284, 284, 339, 339, 368, 368, 388, 417, 417, 497, 497, 564, 564, 581, 627, 632, 632, 677, 732, 732, 748, 780, 780, 830, 830, 922, 962, 962, 974, 1003, 1003, 1057, 1171, 1171, 1179, 1321, 1323, 1323, 1421, 1421, 1468]}, "dispersion_cm-1": {"(ζ, 0, 0)": {"ζ = 0": [0, 0, 0, 65, 81, 81, 98, 100, 105, 111, 116, 122, 132, 134, 156, 160, 174, 192, 245, 245, 310, 315, 349, 351, 394, 395, 426, 486, 494, 496, 558, 572, 599, 601, 633, 685, 689, 718, 734, 742, 806, 806, 830, 836, 868, 896, 960, 976, 998, 1008, 1045, 1162, 1183, 1199, 1329, 1333, 1339, 1410, 1434, 1439], "ζ = 3/4*": [69, 73, 85, 89, 89, 101, 102, 108, 118, 119, 132, 141, 148, 166, 168, 172, 180, 187, 235, 251, 274, 314, 339, 361, 370, 405, 447, 456, 490, 493, 555, 561, 587, 611, 640, 663, 669, 729, 732, 740, 785, 788, 828, 839, 928, 936, 957, 975, 995, 1000, 1062, 1153, 1175, 1188, 1327, 1328, 1335, 1423, 1429, 1445], "ζ = 3/2": [66, 70, 74, 90, 99, 104, 107, 108, 115, 115, 138, 144, 148, 154, 165, 168, 179, 191, 231, 257, 275, 321, 329, 366, 384, 392, 447, 456, 479, 505, 560, 567, 577, 612, 636, 643, 686, 729, 736, 736, 781, 797, 835, 837, 900, 954, 957, 976, 994, 1000, 1066, 1147, 1173, 1194, 1322, 1331, 1339, 1420, 1435, 1441]}, "(ζ, ζ, 0)": {"ζ = 0": [0, 0, 0, 65, 81, 81, 98, 100, 105, 111, 116, 122, 132, 134, 156, 160, 174, 192, 245, 245, 310, 315, 349, 351, 394, 395, 426, 486, 494, 496, 558, 572, 599, 601, 633, 685, 689, 718, 734, 742, 806, 806, 830, 836, 868, 896, 960, 976, 998, 1008, 1045, 1162, 1183, 1199, 1329, 1333, 1339, 1410, 1434, 1439], "ζ = 1/3*": [59, 69, 75, 89, 93, 97, 103, 109, 113, 118, 133, 138, 141, 159, 163, 166, 170, 184, 225, 245, 288, 314, 350, 365, 375, 394, 445, 466, 488, 505, 546, 575, 580, 607, 633, 661, 686, 727, 732, 739, 786, 798, 830, 844, 896, 928, 962, 977, 992, 1001, 1073, 1141, 1178, 1196, 1325, 1331, 1338, 1418, 1437, 1439], "ζ = 1/2": [66, 70, 74, 90, 99, 104, 107, 108, 115, 115, 138, 144, 148, 154, 165, 168, 179, 191, 231, 257, 275, 321, 329, 366, 384, 392, 447, 456, 479, 505, 560, 567, 577, 612, 636, 643, 686, 729, 736, 736, 781, 797, 835, 837, 900, 954, 957, 976, 994, 1000, 1066, 1147, 1173, 1194, 1322, 1331, 1339, 1420, 1435, 1441]}, "(0, 0, ζ)": {"ζ = 0": [0, 0, 0, 66, 81, 81, 98, 105, 105, 109, 116, 116, 132, 132, 160, 174, 174, 179, 245, 245, 311, 315, 349, 349, 394, 394, 426, 486, 494, 494, 558, 572, 599, 599, 640, 685, 685, 719, 734, 734, 806, 806, 830, 830, 868, 868, 976, 998, 998, 1008, 1084, 1167, 1183, 1183, 1329, 1329, 1339, 1358, 1434, 1434], "ζ = 3/4*": [74, 74, 82, 93, 98, 98, 106, 106, 111, 117, 117, 135, 149, 163, 163, 167, 189, 189, 233, 233, 276, 330, 330, 333, 381, 435, 440, 440, 499, 499, 560, 560, 598, 601, 646, 668, 668, 731, 731, 731, 789, 789, 831, 831, 926, 926, 974, 981, 997, 997, 1050, 1167, 1174, 1174, 1332, 1332, 1332, 1421, 1428, 1428], "ζ = 3/2": [68, 68, 68, 86, 86, 92, 103, 103, 129, 132, 140, 140, 156, 167, 167, 196, 196, 197, 216, 284, 284, 339, 339, 368, 368, 388, 417, 417, 497, 497, 564, 564, 581, 627, 632, 632, 677, 732, 732, 748, 780, 780, 830, 830, 922, 962, 962, 974, 1003, 1003, 1057, 1171, 1171, 1179, 1321, 1323, 1323, 1421, 1421, 1468]}}, "density_of_states": {"bin_width_cm-1": 100, "percent_of_modes": [10, 20, 5, 8, 6, 7, 6, 8, 5, 8, 2, 5, 0, 5, 5]}, "mean_frequency_cm-1": 583, "mean_frequency_by_element_cm-1": {"K": 128, "B": 893, "O": 583, "Cl": 96}, "debye_temperature_of_the_mean_frequency_K": 1119, "widest_gap_cm-1": 118, "branch_groups": [{"branches": 18, "range_cm-1": [0, 197], "kinetic_energy_percent": {"K": 49, "O": 28, "Cl": 17}}, {"branches": 12, "range_cm-1": [208, 522], "kinetic_energy_percent": {"O": 84, "B": 15}}, {"branches": 7, "range_cm-1": [544, 689], "kinetic_energy_percent": {"O": 66, "B": 34}}, {"branches": 3, "range_cm-1": [718, 750], "kinetic_energy_percent": {"B": 67, "O": 33}}, {"branches": 2, "range_cm-1": [780, 806], "kinetic_energy_percent": {"O": 86, "B": 14}}, {"branches": 2, "range_cm-1": [826, 851], "kinetic_energy_percent": {"O": 52, "B": 48}}, {"branches": 6, "range_cm-1": [865, 1008], "kinetic_energy_percent": {"B": 53, "O": 47}}, {"branches": 1, "range_cm-1": [1045, 1084], "kinetic_energy_percent": {"B": 78, "O": 22}}, {"branches": 3, "range_cm-1": [1140, 1203], "kinetic_energy_percent": {"O": 58, "B": 42}}, {"branches": 3, "range_cm-1": [1321, 1339], "kinetic_energy_percent": {"B": 77, "O": 23}}, {"branches": 3, "range_cm-1": [1358, 1468], "kinetic_energy_percent": {"B": 67, "O": 33}}], "zero_point_energy_meV_per_atom": 108.5, "vibrational_free_energy_meV_per_atom": {"50 K": 108, "100 K": 107, "200 K": 98, "298 K": 84, "600 K": 14, "1000 K": -128}, "vibrational_entropy_J_per_K_mol_atoms": {"50 K": 1.5, "100 K": 5.0, "200 K": 11.0, "298 K": 16.1, "600 K": 28.4, "1000 K": 39.5}, "isochoric_heat_capacity_J_per_K_mol_atoms": {"50 K": 3.3, "100 K": 6.7, "200 K": 11.1, "298 K": 14.4, "600 K": 20.3, "1000 K": 23.0}, "isochoric_specific_heat_at_298_K_J_per_g_K": 0.765, "mean_on_site_force_constant_N_per_m": {"K": 43, "B": 598, "O": 443, "Cl": 21}, "rms_displacement_along_one_axis_at_298_K_Å": {"K": 0.132, "B": 0.082, "O": 0.098, "Cl": 0.159}, "rms_displacement_along_one_axis_at_0_K_Å": {"K": 0.062, "B": 0.052, "O": 0.057, "Cl": 0.072}, "rms_displacement_by_axis_at_298_K_Å": {"K": {"c": 0.136, "perpendicular to c": 0.13}, "B": {"c": 0.093, "perpendicular to c": 0.076}, "O": {"c": 0.117, "perpendicular to c": 0.087}, "Cl": {"c": 0.169, "perpendicular to c": 0.154}}}, "structure": {"cell": {"a": 10.073, "c": 8.86}, "sites": [["K", "9b", 0.1538, 0.8462, 0], ["B", "9b", 0.1506, 0.8494, 0.5538], ["B", "9b", 0.246, 0.754, 0.3354], ["O", "3a", 0, 0, 0.6601], ["O", "9b", 0.2228, 0.7772, 0.4925], ["O", "18c", 0.0994, 0.4319, 0.257], ["Cl", "3a", 0, 0, 0.2098]], "relaxed_in": "r²SCAN", "starting_structure": "a measured one from the Crystallography Open Database"}, "ground_state": {"method": "r²SCAN", "program": "dft", "energy_above_hull_meV_per_atom": 0, "magnetic_order": "none"}, "notes_on_the_results": {"notes": ["The zone's boundary is listed only where a wave doubles the cell. The softest mode there has 47% of its kinetic energy on O, 33% on K and 16% on B. O moves furthest."]}, "run_times": {"this_property": ["r²SCAN single point (20 atoms, 4×4×4 k-mesh): 18 s on 4 vCPUs (AMD EPYC).", "r²SCAN single point, 105 runs: from 7 s (20 atoms, 4×4×4 k-mesh) to 22 s (40 atoms, 32 k-points) on 16 vCPUs, summing to 25 min.", "r²SCAN DFPT permittivity and Born charges with their ground state (20 atoms, 54 k-points, further k-points of its own for the field's response): 10 s on 16 vCPUs (AMD EPYC).", "phonopy, phonon spectrum and thermal properties from given force constants (20 atoms): 7 s on 4 vCPUs (Intel Xeon).", "phonopy, phonon density of states from given force constants (20 atoms): 2 s on 4 vCPUs (Intel Xeon).", "phonopy, phonon dispersion from given force constants (20 atoms): 2 s on 4 vCPUs (Intel Xeon).", "Together these used 6.9 vCPU-hours."]}}